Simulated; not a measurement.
{"formula": "ScCu4ZnGa2", "space_group": "R-3m", "property": "Bader charges", "method": {"name": "r²SCAN, with Bader's analysis of the density", "program": "our DFT code", "known_error": "In our tests on over 100 crystals, our DFT code's and VASP's mean charges of an element differed by 0.01 e in the median, and by about 0.3 e at most, in perchlorates, where our DFT code's match a calculation with all the electrons."}, "notes": ["Sites are numbered by element in the order of the structure's list, and are given only where an element's atoms differ by 0.05 e or more.", "A Bader charge is not an oxidation state: in a salt it's usually smaller, and in an alloy it also counts how the atoms share the space.", "Our own script averages the atoms' charges, and gives any maximum of the density on a bond between two like atoms of a non-metal or metalloid to those atoms.", "Electrons between the atoms, as in an electride, count as an atom's unless the density has a maximum there."], "values": {"mean_charges_e": {"Sc": 1.55, "Cu": -0.39, "Zn": 0.21, "Ga": -0.09}, "charges_of_unlike_sites_e": {"Cu1": -0.18, "Cu2": -0.61}, "mean_basin_volumes_Å3": {"Sc": 10.9, "Cu": 14.5, "Zn": 12.3, "Ga": 15.7}}, "structure": {"cell": {"a": 4.154, "c": 22.558}, "sites": [["Sc", "3a", 0, 0, 0], ["Cu", "6c", 0, 0, 0.1284], ["Cu", "6c", 0, 0, 0.3941], ["Zn", "3b", 0, 0, 0.5], ["Ga", "6c", 0, 0, 0.2525]], "relaxed_in": "r²SCAN", "starting_structure": "a calculated one from the Alexandria database"}, "ground_state": {"method": "r²SCAN", "program": "our DFT code", "energy_above_hull_meV_per_atom": 92, "magnetic_order": "none"}, "run_times": {"this_property": ["Our DFT code, r²SCAN single point with Bader charges (8 atoms, 864 k-points): 30 s on 4 vCPUs (AMD EPYC)."]}}